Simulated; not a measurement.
{"formula": "BaSr2Mg2", "space_group": "Cmcm", "property": "relaxed structure and formation energy", "method": {"name": "r²SCAN", "program": "dft", "known_error": "On alloys and other crystals with few anions or none in our tests, it missed measured formation enthalpies by 0.05 eV per atom and volumes by 1.5% on average. Its competing phases and elements may have used any of our builds. Put on one zero, their energies agreed within 0.13 meV per atom in nine of ten, but about one magnetic run in fifty ended in another state."}, "notes": ["A learned potential took the relaxation's first steps, and DFT finished it. No distortion of lower symmetry was looked for, except any that an order of spins or orbitals brings, so the crystal may be unstable against one.", "The states at the Fermi level are averaged over about 0.1 eV.", "A label such as Sr1 counts that element's sites, in the structure's order."], "structure": {"cell": {"a": 4.253, "b": 32.308, "c": 6.241}, "sites": [["Ba", "4c", 0, 0.1429, 0.25], ["Sr", "4c", 0, 0.7725, 0.25], ["Sr", "4c", 0, 0.9549, 0.25], ["Mg", "4c", 0, 0.365, 0.25], ["Mg", "4c", 0, 0.5471, 0.25]], "relaxed_in": "r²SCAN", "before_relaxation": {"source": "a calculated one from the Alexandria database", "space_group": "Cmcm", "cell": {"a": 4.215, "b": 32.04, "c": 6.263}, "sites": [["Ba", "4c", 0, 0.1425, 0.25], ["Sr", "4c", 0, 0.7707, 0.25], ["Sr", "4c", 0, 0.9538, 0.25], ["Mg", "4c", 0, 0.3623, 0.25], ["Mg", "4c", 0, 0.5457, 0.25]]}}, "values": {"formation_energy_eV_per_atom": null, "cohesive_energy_eV_per_atom": 1.83, "band_gap_eV": 0.0, "states_at_fermi_level_per_eV_per_atom": 0.64, "unenhanced_sommerfeld_coefficient_mJ_per_K2_per_mol_of_atoms": 1.51, "density_g_per_cm3": 2.8, "volume_Å3_per_atom": 42.88, "magnetic_order": "antiferromagnetic", "kind_of_order_is_decided_in_this_method": true, "net_moment_μB_per_formula_unit": 0.0, "dimensions_of_bonding": 3, "is_polar": false, "nearest_neighbours_Å": {"Sr–Mg": 3.6, "Ba–Mg": 3.75}, "neighbours": {"Ba": "6 Mg (2 at 3.75 and 4 at 3.78 Å), 6 Sr (2 at 4.15, 2 at 4.44 and 2 at 4.70 Å) and 2 Ba at 4.25 Å", "Sr1": "2 Mg at 3.67 Å (71° apart), 6 Sr (4 at 4.05 and 2 at 4.25 Å) and 4 Ba (2 at 4.15 and 2 at 4.70 Å) [anticuboctahedron]", "Sr2": "8 Mg (2 at 3.60, 2 at 3.66 and 4 at 3.78 Å) and 4 Sr (2 at 4.25 and 2 at 4.27 Å)", "Mg1": "4 Sr (2 at 3.60 and 2 at 3.67 Å) and 4 Ba at 3.78 Å", "Mg2": "6 Sr (2 at 3.66 and 4 at 3.78 Å) and 2 Ba at 3.75 Å"}, "energy_above_hull_meV_per_atom": null}, "notes_on_the_results": {"notes": ["The energy above the hull has no value, since the competing phases weren't searched for spins that no one atom holds, which could lower them too. Nor were the elements, so the formation energy, which such spins could change by much of its size, has no value either.", "The spin density's absolute value adds up to 1.36 μB per formula unit, and the moments within atomic spheres, without their signs, to 0.17. Before it's relaxed, this state lies 9.2 meV per atom below the one without spin. DFT often gives a metal weak moments that the real one lacks, so this one's may not be real.", "The lowest ferrimagnetic state lies 4.4 meV per atom above this one, with the full k-points and before either is relaxed."]}, "run_times": {"relaxation_and_ground_state": ["The learned potential PET-MAD, first guess at the structure, which DFT may not use (10 atoms): 10 s on 4 vCPUs (AMD EPYC).", "r²SCAN single point, 3 runs (10 atoms): from 14 s (100 k-points, light settings) to 50 s (100 k-points, spin-polarised, light settings) on 4 vCPUs (AMD EPYC), summing to 94 s.", "r²SCAN relaxation, 2 runs (10 atoms): 15 s (100 k-points, 5 steps) and 15 s (336 k-points, 4 steps) on 16 vCPUs (AMD EPYC).", "r²SCAN single point, 20 runs: from 18 s (10 atoms, 120 k-points, light settings) to 8.6 min (10 atoms, 640 k-points, spin-polarised) on 4 vCPUs (Intel Xeon), summing to 61 min.", "r²SCAN relaxation (20 atoms, 168 k-points, spin-polarised, 4 steps): 3.3 min on 16 vCPUs (Intel Xeon).", "r²SCAN single point with band energies (20 atoms, 168 k-points, bands at 100 k-points, spin-polarised): 3.0 min on 16 vCPUs (Intel Xeon).", "Together these used 6.0 vCPU-hours."]}}